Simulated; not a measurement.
{"formula": "Cs2KAg2Br7", "space_group": "I4/mmm", "property": "orbital make-up of the electronic states", "method": {"name": "r²SCAN+rVV10, with Löwdin's projections of the states", "program": "our DFT code", "known_error": "In our tests on 61 crystals, our DFT code and VASP agreed within 0.05 eV on a centre and 1 point on a share nine times in ten, but another choice of orbitals often changes a share by 10 to 60% of itself, and typically moves a centre by 0.1 eV, or by 0.3 for an early metal's d and 0.7 for a metal's p."}, "notes": ["Our DFT code projects the states on free atoms' orbitals, made orthogonal by Löwdin's method, and our own script averages over energy, so counts and shares are approximate.", "A shell's centre is the mean energy of the middle 80% of its filled states, over all its element's atoms, and its marks are the means around their 10% and 90% points. Its count includes its share of the bonds, so a formally empty shell has one too.", "Energies are from the Fermi level, and states are counted down to −12 eV, or −17 for Cs 5p, K 3p and Br 4p. A shell may have gaps between its marks, so its centre is a mean and needn't be a level. Weight in a distant band can pull a mark far out, and the centre too.", "Densities of states are of both spins, and are converged to about 5%, except beside narrow peaks and in dips. Those at the Fermi level are averaged over about 0.1 eV, so beside a steep edge they take in its tail.", "The empty d shells of Cs and K aren't projected on, though those of Ca, Sr and Ba are. So the other atoms' figures take in part of that weight, and can read up to about a fifth higher than they would beside one of those three.", "The rest of the states lies in shells that aren't named, such as most elements' outer s, or in no orbital, as between the atoms. Most metals' empty p shells aren't projected on, so their neighbours' counts and shares take in part of that weight.", "These states are calculated without spin–orbit coupling, which would split Br 4p and Cs 5p."], "caution": "The crystal's structure or ground state is in some doubt; see the notes after the results.", "values": {"filled_shells": {"Cs 5p": {"electrons_per_atom": 6.0, "centre_eV": -7.26, "lower_mark_eV": -7.3, "upper_mark_eV": -7.1}, "K 3p": {"electrons_per_atom": 6.0, "centre_eV": -12.9, "lower_mark_eV": -12.9, "upper_mark_eV": -12.9}, "Ag 4d": {"electrons_per_atom": 9.6, "centre_eV": -3.77, "lower_mark_eV": -4.9, "upper_mark_eV": -1.7}, "Br 4p": {"electrons_per_atom": 5.6, "centre_eV": -1.95, "lower_mark_eV": -4.4, "upper_mark_eV": -0.9}}, "states_at_the_fermi_level_per_eV_per_atom": 0.18, "mean_states_per_eV_per_atom_in_ranges_from_the_fermi_level": {"−1.5 to 0 eV": 0.95, "−0.3 to 0 eV": 0.19, "0 to 0.3 eV": 0.2, "0 to 1.5 eV": 0.11}, "shares_at_the_fermi_level_percent": {"Br 4p": 70, "Ag 4d": 27, "the rest": 3}, "states_at_the_fermi_level_per_eV_per_atom_of_its_element": {"Ag 4d": 0.29, "Br 4p": 0.22}}, "structure": {"cell": {"a": 5.36, "c": 27.704}, "sites": [["Cs", "4e", 0, 0, 0.1787], ["K", "2a", 0, 0, 0], ["Ag", "4e", 0, 0, 0.4047], ["Br", "2b", 0, 0, 0.5], ["Br", "4e", 0, 0, 0.3079], ["Br", "8g", 0, 0.5, 0.0877]], "relaxed_in": "r²SCAN+rVV10", "starting_structure": "a calculated one from the Alexandria database"}, "ground_state": {"method": "r²SCAN+rVV10", "program": "our DFT code", "energy_above_hull_meV_per_atom": 31, "magnetic_order": "none"}, "notes_on_the_results": {"notes": ["Within 1.5 eV of the Fermi level the density of states, per eV and atom and averaged over about 0.1 eV, is highest (2.42) at −1.30 eV. It stays above half of that from −1.78 to −1.02 eV, which reaches beyond those 1.5 eV. Within 1.5 eV of the Fermi level it is lowest (0.000) at the upper end of that range.", "The remaining notes are on the crystal's structure and ground state.", "By the formula's charges, there are holes on its Ag or its anions, which r²SCAN+rVV10 may spread too far. So the real crystal may have moments or a gap, as most other salts with such holes do in our calculations."]}, "run_times": {"this_property": ["Our DFT code, r²SCAN+rVV10 single point with density of states (12 atoms, 7×7×7 k-mesh, 13×13×13 k-mesh for the density of states): 60 s on 16 vCPUs (Intel Xeon)."]}}